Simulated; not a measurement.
{"formula": "Tl2SrTa2O7", "space_group": "I4/mmm", "property": "spin–orbit splittings at the band edges", "method": {"name": "r²SCAN with spin–orbit coupling", "program": "dft", "known_error": "In our tests on 11 semiconductors with no atom heavier than tellurium, r²SCAN's split-off energies were typically 5% under the measured ones (in Carrier and Wei, arXiv:cond-mat/0403409), while its gaps are usually too narrow, and its spin splittings have had only one test against measurement (Sakano et al., arXiv:1205.3005)."}, "notes": ["The bands, and so the gap, were made self-consistent with spin–orbit coupling, with no atom moved.", "The crystal has an inversion, which with time reversal keeps every level twofold, so no band's spins are split.", "Coordinates of k are in the reciprocal axes of the conventional cell.", "The remaining notes are on the crystal's structure and ground state.", "The gap in r²SCAN is typically 20 to 30% too narrow, by our tests."], "values": {"r²SCAN_gap_without_the_coupling_eV": 2.31, "r²SCAN_gap_with_the_coupling_eV": 2.28, "valence_top_at": "near k = (0.46, 0, 0)", "conduction_bottom_at": "Γ", "valence_spin_splitting_meV": 0, "valence_spin_splitting_coefficient_α_eV_Å": 0, "conduction_spin_splitting_meV": 0, "conduction_spin_splitting_coefficient_α_eV_Å": 0}, "structure": {"cell": {"a": 3.965, "c": 23.169}, "sites": [["Tl", "4e", 0, 0, 0.1954], ["Sr", "2a", 0, 0, 0], ["Ta", "4e", 0, 0, 0.4092], ["O", "2b", 0, 0, 0.5], ["O", "4e", 0, 0, 0.3287], ["O", "8g", 0, 0.5, 0.082]], "relaxed_in": "r²SCAN", "starting_structure": "a calculated one, made by putting other elements into a structure from the Materials Project or the Crystallography Open Database and relaxing it with the learned potential PET-OMat"}, "ground_state": {"method": "r²SCAN", "program": "dft", "energy_above_hull_meV_per_atom": 0, "magnetic_order": "none"}, "notes_on_the_results": {"notes": ["Without the coupling, neither edge is a threefold level that lies clear of the other bands, so no split-off energy is given."]}, "run_times": {"this_property": ["r²SCAN+SOC single point with band energies (12 atoms, 49 k-points, with a search for the band edges over many further k-points): 16 s on 16 vCPUs (Intel Xeon)."]}}